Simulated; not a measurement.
{"formula": "CsAgBe2F6", "space_group": "C2/c", "property": "spin–orbit splittings at the band edges", "method": {"name": "r²SCAN with spin–orbit coupling", "program": "dft", "known_error": "In our tests on 11 semiconductors with no atom heavier than tellurium, r²SCAN's split-off energies were typically 5% under the measured ones (in Carrier and Wei, arXiv:cond-mat/0403409), while its gaps are usually too narrow, and its spin splittings have had only one test against measurement (Sakano et al., arXiv:1205.3005)."}, "notes": ["The bands, and so the gap, were made self-consistent with spin–orbit coupling, with no atom moved.", "The crystal has an inversion, which with time reversal keeps every level twofold, so no band's spins are split.", "Coordinates of k are in the reciprocal axes of the conventional cell.", "The remaining notes are on the crystal's structure and ground state.", "r²SCAN puts Cu's and Ag's filled d levels too high, so such a compound's gap is typically 1 to 2 eV too narrow, and can close."], "values": {"r²SCAN_gap_without_the_coupling_eV": 3.83, "r²SCAN_gap_with_the_coupling_eV": 3.76, "valence_top_at": "zone-boundary point k = (0, 1, 0)", "conduction_bottom_at": "Γ", "valence_spin_splitting_meV": 0, "valence_spin_splitting_coefficient_α_eV_Å": 0, "conduction_spin_splitting_meV": 0, "conduction_spin_splitting_coefficient_α_eV_Å": 0}, "structure": {"cell": {"a": 10.449, "b": 10.949, "c": 5.157, "beta": 97.1}, "sites": [["Cs", "4e", 0, 0.189, 0.25], ["Ag", "4e", 0, 0.6102, 0.25], ["Be", "8f", 0.2255, 0.0765, 0.8041], ["F", "8f", 0.1275, 0.4235, 0.1592], ["F", "8f", 0.1578, 0.1983, 0.7755], ["F", "8f", 0.1788, 0.0031, 0.0456]], "relaxed_in": "r²SCAN", "starting_structure": "a calculated one from the Alexandria database"}, "ground_state": {"method": "r²SCAN", "program": "dft", "energy_above_hull_meV_per_atom": 32, "magnetic_order": "none"}, "notes_on_the_results": {"notes": ["Without the coupling, neither edge is a threefold level that lies clear of the other bands, so no split-off energy is given."]}, "run_times": {"this_property": ["r²SCAN+SOC single point with band energies (20 atoms, 30 k-points, with a search for the band edges over many further k-points): 15 s on 16 vCPUs (Intel Xeon)."]}}